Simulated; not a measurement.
{"formula": "Ba(PF6)F", "space_group": "P-1", "property": "surface energy and band edges", "of": {"face": "(0 1 -1)", "termination": "F, with F at 0.15 Å, F at 0.56 Å and P at 1.12 Å beneath it as cut"}, "method": {"name": "r²SCAN on a slab, with HSE06 for the band edges that are marked so", "program": "dft", "known_error": "In our tests on ten faces, ionisation energies were on average 0.4 eV off in HSE06 and 0.8 in r²SCAN, and up to 1.1 and 1.7 too low (MgO), and seven faces' affinities 0.3 and 0.4 eV off on average, and up to 0.9 and 1.2; the surface energy is untested."}, "notes": ["The cut isn't flat, but goes round some atoms.", "The cut breaks 14.6 Ba–F (2.88 to 3.12 Å) bonds per nm², for the two new faces together.", "The slab is bare and stoichiometric. A learned potential (PET-OMat) chose its cut and starting positions, from which r²SCAN relaxed it, with its middle held. A reconstruction may have been missed.", "The remaining notes are on the crystal's structure and ground state.", "The gap of a halide in r²SCAN is typically 25 to 35% too narrow, by our tests."], "caution": "Some of these results are doubtful; see the notes after them.", "values": {"surface_energy_J_per_m2": 0.2, "ionisation_energy_eV": 9.62, "electron_affinity_eV": 2.23, "ionisation_energy_hse06_eV": 10.66, "electron_affinity_hse06_eV": 1.98, "gap_at_face_eV": 7.39, "tensile_surface_stress_averaged_over_directions_N_per_m": 0.4, "outer_atoms_move_out_from_slab_middle_A": {"F": -0.25}}, "structure": {"cell": {"a": 4.705, "b": 7.306, "c": 7.516, "alpha": 106.23, "beta": 102.12, "gamma": 90.3}, "sites": [["Ba", "2i", 0.1691, 0.3317, 0.2772], ["P", "2i", 0.3576, 0.1907, 0.7951], ["F", "2i", 0.1096, 0.0691, 0.8459], ["F", "2i", 0.1492, 0.1808, 0.5941], ["F", "2i", 0.2149, 0.386, 0.8942], ["F", "2i", 0.2837, 0.5905, 0.5946], ["F", "2i", 0.3951, 0.6865, 0.2478], ["F", "2i", 0.4367, 0.7954, 0.9973], ["F", "2i", 0.5048, 0.0045, 0.2964]], "relaxed_in": "r²SCAN", "starting_structure": "a guess, made by putting other elements into another crystal's structure, and relaxing or resizing it with learned potentials", "slab": {"atoms": 72, "thickness_A": 23.5, "surface_cell": {"a": 4.71, "b": 8.9, "gamma": 79.5}}}, "ground_state": {"method": "r²SCAN", "program": "dft", "energy_above_hull_meV_per_atom": 0, "magnetic_order": "none"}, "notes_on_the_results": {"notes": ["The gap is wider than any in our tests, so the band edges may be off by more than in those."]}, "run_times": {"this_property": ["The learned potential PET-OMat, first guess at the structure, which DFT may not use (18 atoms): 13 s on 4 vCPUs (AMD EPYC).", "The learned potential PET-OMat, screening and relaxations of candidate slabs, 3 runs (at most 128 atoms): from 2.6 min (1 face) to 12 min (15 faces) on 16 vCPUs (AMD EPYC), summing to 18 min.", "r²SCAN relaxation in a fixed cell, 8 runs (cell with vacuum): from 23 s (36 atoms, 12 k-points, 11 steps) to 56 s (54 atoms, 8 k-points, 15 steps) on 16 vCPUs (AMD EPYC), summing to 4.4 min.", "r²SCAN single point, 10 runs: from 7 s (18 atoms, 75 k-points) to 30 s (72 atoms, 15 k-points, cell with vacuum) on 16 vCPUs (AMD EPYC), summing to 2.9 min.", "r²SCAN single point, 5 runs: from 12 s (18 atoms, 60 k-points) to 25 s (36 atoms, 6 k-points, cell with vacuum) on 4 vCPUs (AMD EPYC), summing to 94 s.", "r²SCAN single point with band energies, 4 runs (15 k-points, bands at 29 k-points, cell with vacuum): from 35 s (54 atoms) to 64 s (72 atoms) on 16 vCPUs (AMD EPYC), summing to 3.2 min.", "r²SCAN single point with band energies, 2 runs (18 atoms, bands at 1 k-point): 9 s (40 k-points) and 10 s (24 k-points) on 4 vCPUs (AMD EPYC).", "HSE06 single point, 5 runs: from 11 s (18 atoms, 24 k-points) to 59 s (54 atoms, 6 k-points, cell with vacuum) on 16 vCPUs (AMD EPYC), summing to 3.0 min.", "Together these used 8.4 vCPU-hours.", "These runs were for 4 cuts of its faces together."]}}